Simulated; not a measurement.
{"formula": "Lu2MoO6", "space_group": "I-42m", "property": "phonon spectrum", "method": {"name": "harmonic phonons by finite displacements in r²SCAN", "program": "Our DFT code for the forces and phonopy 4.13 for the interpolation, with our own scripts for the force constants and sums", "known_error": "In our tests of r²SCAN, 11 of 136 crystals with a measured structure had an imaginary mode, and in 7 crystals whose lowest mode was at 20i to 73i cm⁻¹, VASP's lay within 9 cm⁻¹ of it."}, "notes": ["The force constants are from frozen waves at 10 distinct wavevectors, on a superlattice that is at least 11 Å across.", "The LO–TO splitting is from Born charges and ε∞ found by perturbation theory in our DFT code with r²SCAN.", "The optical frequencies at Γ are without the shift of the longitudinal modes.", "The zone's boundary is listed only where a wave doubles the cell.", "The dispersion's lines are in the reciprocal axes of the conventional cell, and run from Γ up to the wave that doubles the primitive cell. At ζ = 0 the longitudinal modes have their shift for that direction.", "A negative frequency is an imaginary one.", "Wavevectors q are in the reciprocal axes of the conventional cell.", "The remaining notes are on the crystal's structure and ground state.", "In a wide-gap oxide of Ti, V, Nb, Ta, Mo or W, the gap in r²SCAN is typically 0 to 15% below the measured edge of absorption, by our tests."], "caution": "Some of these results are doubtful; see the notes after them.", "structure": {"cell": {"a": 4.007, "c": 15.108}, "sites": [["Lu", "4e", 0, 0, 0.3144], ["Mo", "2a", 0, 0, 0], ["O", "4d", 0, 0.5, 0.25], ["O", "8i", 0.2458, 0.2458, 0.0718]], "relaxed_in": "r²SCAN", "starting_structure": "a calculated one from the Alexandria database"}, "values": {"has_imaginary_modes": true, "most_imaginary_frequency_cm-1": -75, "most_imaginary_at": "q = (1/2, 1/2, 0)", "highest_frequency_cm-1": 987, "optical_frequencies_at_gamma_cm-1": [73, 73, 133, 133, 171, 171, 186, 201, 245, 245, 273, 317, 333, 358, 358, 382, 391, 446, 511, 511, 801, 801, 905, 961], "highest_longitudinal_frequency_at_gamma_cm-1": 987, "frequencies_at_zone_boundary_cm-1": {"q = (1/2, 1/2, 0)": [-75, 40, 49, 116, 119, 123, 144, 181, 199, 202, 204, 207, 211, 316, 317, 336, 353, 353, 377, 378, 389, 583, 593, 833, 833, 859, 960], "q = (0, 0, 1)": [38, 38, 64, 64, 116, 120, 133, 133, 170, 170, 244, 244, 248, 255, 326, 358, 358, 363, 376, 382, 511, 511, 516, 801, 801, 962, 987], "q = (1/2, 0, 1/2)": [80, 86, 106, 110, 119, 142, 165, 168, 195, 196, 201, 239, 286, 310, 315, 327, 343, 379, 388, 447, 448, 517, 518, 820, 867, 901, 951]}, "dispersion_cm-1": {"(ζ, 0, 0)": {"ζ = 0": [0, 0, 0, 73, 82, 133, 138, 171, 178, 186, 201, 245, 245, 273, 317, 333, 357, 382, 391, 446, 468, 511, 511, 801, 905, 906, 961], "ζ = 1/2": [81, 84, 106, 113, 117, 150, 150, 182, 184, 200, 201, 238, 292, 303, 315, 328, 343, 383, 384, 447, 448, 516, 519, 820, 867, 901, 951], "ζ = 1": [38, 38, 64, 64, 116, 120, 133, 133, 170, 170, 244, 244, 248, 255, 326, 358, 358, 363, 376, 382, 511, 511, 516, 801, 801, 962, 987]}, "(ζ, ζ, 0)": {"ζ = 0": [0, 0, 0, 73, 82, 133, 138, 171, 178, 186, 201, 245, 245, 273, 317, 333, 357, 382, 391, 446, 468, 511, 511, 801, 905, 906, 961], "ζ = 1/4": [36, 80, 95, 113, 123, 136, 144, 161, 164, 195, 204, 227, 262, 300, 324, 330, 358, 359, 383, 401, 447, 540, 557, 816, 857, 901, 957], "ζ = 1/2": [-75, 40, 49, 116, 119, 123, 144, 181, 199, 202, 204, 207, 211, 316, 317, 336, 353, 353, 377, 378, 389, 583, 593, 833, 833, 859, 960]}, "(0, 0, ζ)": {"ζ = 0": [0, 0, 0, 73, 73, 133, 133, 171, 171, 186, 235, 245, 245, 273, 325, 333, 357, 357, 382, 391, 511, 511, 517, 801, 801, 961, 987], "ζ = 1/2": [25, 25, 61, 70, 70, 133, 133, 164, 170, 170, 243, 244, 244, 263, 326, 347, 358, 358, 382, 386, 511, 511, 516, 801, 801, 961, 987], "ζ = 1": [38, 38, 64, 64, 116, 120, 133, 133, 170, 170, 244, 244, 248, 255, 326, 358, 358, 363, 376, 382, 511, 511, 516, 801, 801, 962, 987]}}, "density_of_states": {"bin_width_cm-1": 50, "percent_of_modes": [2, 10, 13, 13, 8, 4, 10, 12, 4, 2, 4, 3, 0, 0, 0, 0, 5, 5, 1, 4], "percent_imaginary": 0.3}, "mean_frequency_cm-1": null, "zero_point_energy_meV_per_atom": null, "vibrational_entropy_J_per_K_mol_atoms": null, "isochoric_heat_capacity_J_per_K_mol_atoms": null}, "ground_state": {"method": "r²SCAN", "program": "our DFT code", "energy_above_hull_meV_per_atom": 63, "magnetic_order": "none"}, "notes_on_the_results": {"notes": ["There are imaginary modes at 2 of the 10 wavevectors that were calculated. The lowest calculated mode is 75i cm⁻¹ at q = (1/2, 1/2, 0). It has 100% of its kinetic energy on O, and moves the atoms mostly perpendicular to c. O moves furthest. So the crystal would distort at 0 K, unless zero-point motion prevents it. Heat can make such a structure stable, which harmonic phonons can't show.", "The sums over the modes don't count as values, since they need every mode to be real. With every imaginary mode, which is 0.3% of all, taken as a real one of the same size, the sums over the zone give a mean frequency of 351 cm⁻¹, a zero-point energy of 65.3 meV per atom, and at 298 K an entropy of 22.4 and a heat capacity of 19.2 J/(K·mol of atoms). The lowest gap in the spectrum runs from 593 to 801 cm⁻¹.", "The remaining notes are on the crystal's structure and ground state.", "The crystal lies 63 meV per atom above another structure of this formula, one from the Materials Project in space group C2/c."]}, "run_times": {"this_property": ["Our DFT code, r²SCAN single point, 38 runs: from 14 s (9 atoms, 128 k-points) to 39 s (18 atoms, 64 k-points) on 4 vCPUs (AMD EPYC), summing to 19 min.", "Our DFT code, r²SCAN single point, 48 runs (36 atoms, 32 k-points): 14 to 31 s each on 16 vCPUs (AMD EPYC), summing to 18 min.", "Our DFT code, r²SCAN DFPT permittivity and Born charges with their ground state (9 atoms, 64 k-points, further k-points of its own for the field's response): 17 s on 4 vCPUs (AMD EPYC).", "phonopy, phonon spectrum and thermal properties from given force constants (9 atoms): 2 s on 4 vCPUs (AMD EPYC).", "phonopy, phonon density of states from given force constants (9 atoms): 2 s on 4 vCPUs (AMD EPYC).", "phonopy, phonon dispersion from given force constants (9 atoms): 1 s on 4 vCPUs (AMD EPYC).", "Together these used 6.1 vCPU-hours."]}}